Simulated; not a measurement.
{"formula": "TlCoInF6", "space_group": "C2/m", "property": "effective masses", "method": {"name": "r²SCAN+U without spin–orbit coupling or phonons, as the bare bands' conductivity masses, averaged over each edge's carriers at 300 K", "program": "The DFT code and BoltzTraP2 26.3.1"}, "notes": ["A carrier's mass is the harmonic mean over directions.", "The distance to the next band is the least at one k-point, among the states within 0.1 eV of the edge.", "Spin–orbit coupling on its heavy atoms can change the masses markedly.", "The moments are held in their order, which a real crystal may have lost at 300 K. Another order, even of nearly the same energy, can halve or double a heavy mass.", "Values are capped at 50 mₑ. A heavier mass is only rough, and the interpolation's noise can make it far too light.", "These masses can depend strongly on the U, and with the same U two codes differed by a quarter in one of our tests. Real carriers in such a crystal may hop as small polarons, which are left out.", "Coordinates of k are in the reciprocal axes of the conventional cell.", "The remaining notes are on the crystal's structure and ground state.", "In our tests on five chlorides and bromides, the gap in r²SCAN with a U was up to 1.5 eV too narrow. We have tested no fluoride, whose gap may be several eV too narrow.", "With spin–orbit coupling a gap in r²SCAN+U is usually too narrow, so it needn't be nearer the real one than the gap without.", "r²SCAN+U can choose the wrong magnetic order, or give one to a crystal that really has none.", "With a U, an order of the d orbitals can distort a crystal far more than it really does."], "caution": "Some of these results are doubtful; see the notes after them.", "values": {"electron_mass_mₑ": 1.4, "electron_masses_by_direction_mₑ": {"along c": 0.67, "along b": 2.2, "normal to the bc plane": 5.9}, "electron_density_of_states_mass_mₑ": 3.0, "effective_density_of_conduction_states_at_300_K_per_cm3": 1.3e+20, "conduction_bottom_at": "zone-boundary point k = (1, 0, 0)", "distance_to_the_next_conduction_band_of_its_spin_eV": 0.01, "hole_mass_mₑ": 12, "hole_masses_by_direction_mₑ": {"along b": 4.4, "along a": 38, "normal to the ab plane": "over 50"}, "hole_density_of_states_mass_mₑ": 12, "effective_density_of_valence_states_at_300_K_per_cm3": 1e+21, "valence_top_at": "zone-boundary point k = (0, 0, 0.5)", "distance_to_the_next_valence_band_of_its_spin_eV": 0.11}, "structure": {"cell": {"a": 13.405, "b": 7.431, "c": 7.757, "beta": 125.29}, "sites": [["Tl", "4i", 0.4612, 0, 0.7136], ["Co", "4e", 0.25, 0.25, 0], ["In", "2a", 0, 0, 0], ["In", "2c", 0, 0, 0.5], ["F", "4i", 0.0742, 0, 0.3242], ["F", "4i", 0.3089, 0, 0.0528], ["F", "8j", 0.1153, 0.2083, 0.6851], ["F", "8j", 0.116, 0.2081, 0.0483]], "relaxed_in": "r²SCAN+U (U = 2.3 eV on Co)", "starting_structure": "a calculated one from the Alexandria database"}, "ground_state": {"method": "r²SCAN+U", "program": "dft", "energy_above_hull_meV_per_atom": 30, "magnetic_order": "antiferromagnetic"}, "notes_on_the_results": {"notes": ["Holes, whose edge lies at the zone-boundary point k = (0, 0, 0.5): 4.44 mₑ along b, 38.2 along a and 470 normal to the ab plane, with a harmonic mean of 11.8. Their density-of-states mass, with all bands and valleys, is 11.7 mₑ. At the edge's own wavevector, the next band of its spin lies 0.18 eV lower. Among the states within 0.1 eV of the edge, that vertical distance falls to about 0.11 eV.", "The remaining notes are on the crystal's structure and ground state.", "The crystal's relaxation began in space group Imma with 18 atoms in the primitive cell, and didn't keep that symmetry."], "on_the_method": {"known_error": "We have no test on magnets or on bands as narrow as its holes', whose masses depend strongly on the functional and the U, and whose real carriers often hop as small polarons."}}, "run_times": {"this_property": ["r²SCAN+U single point with band energies, 5 runs (18 atoms, 5×5×5 k-mesh, spin-polarised): from 24 s (bands at 91 k-points) to 2.0 min (bands at 320 k-points) on 16 vCPUs, summing to 5.4 min.", "BoltzTraP2, band interpolation and Boltzmann transport (18 atoms, 8 bands, 617 irreducible k-points): 10 s on 4 vCPUs (AMD EPYC).", "Together these used 88 vCPU-minutes."]}}